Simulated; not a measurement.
{"formula": "La2Au2Sn", "space_group": "Immm", "property": "Mössbauer parameters", "of": {"nucleus": "119Sn"}, "method": {"name": "r²SCAN", "program": "dft", "known_error": "In our tests its isomer shifts missed 27 measured ones by 0.12 mm/s on average, and its splittings were typically a quarter off, and too large for tin(II)."}, "notes": ["The parameters are for atoms at rest. Velocities are for the γ ray of 23.87 keV. The splitting has the sign of eQVzz, for the excited level's tabulated quadrupole moment Q of −132 mb (Stone, IAEA, INDC(NDS)-0833, 2021).", "The isomer shift is against CaSnO₃ or SnO₂, from the density at the nucleus by a straight line that is fitted to the measured shifts of 27 sites. How well it ranks similar crystals hasn't been tested.", "Spin–orbit coupling is left out, which can move the gradients at and beside Au and Sn. In our tests it moved some heavy elements' by next to nothing, and Bi's in Bi₂Se₃ by over half."], "structure": {"cell": {"a": 4.561, "b": 6.563, "c": 8.839}, "sites": [["La", "4i", 0, 0, 0.2942], ["Au", "4g", 0, 0.2858, 0], ["Sn", "2b", 0, 0.5, 0.5]], "relaxed_in": "r²SCAN", "starting_structure": "a calculated one from the Alexandria database"}, "values": {"sites": {"Sn": {"isomer_shift_mm_per_s": 1.86, "quadrupole_splitting_mm_per_s": 1.23, "Vzz_1e21_V_per_m2": -14.8, "asymmetry": 0.0, "Vzz_axis": "along c"}}}, "ground_state": {"method": "r²SCAN", "program": "dft", "energy_above_hull_meV_per_atom": 52, "magnetic_order": "none"}, "notes_on_the_results": {"notes": ["By Löwdin's projections, Sn's valence shell holds 1.48 s and 3.15 p electrons, of which the p orbital along the axis of Vzz holds 1.14 electrons, and the two across it 1.00 each on average. These counts move charge from anions to cations, so they compare only between sites with like neighbours, and to about 0.03 electron. In our tests an imbalance of under 0.2 electron followed the gradient poorly. In a few test crystals an s electron was worth about +3.6 mm/s of shift, and a p electron −0.4.", "The remaining notes are on the crystal's structure and ground state.", "Another structure of this formula, one built by analogy in space group P4/mbm, lies 44 meV per atom below the crystal."]}, "run_times": {"this_property": ["r²SCAN single point with electric field gradients (5 atoms, 3,200 k-points): 22 s on 16 vCPUs (Intel Xeon).", "r²SCAN single point with electric field gradients (5 atoms, 1,536 k-points): 50 s on 4 vCPUs (Intel Xeon).", "r²SCAN single point (5 atoms, 720 k-points): 40 s on 4 vCPUs (Intel Xeon).", "Together these used 12 vCPU-minutes."]}}